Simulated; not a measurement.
{"formula": "ScZr5Ru6", "space_group": "Cmmm", "property": "Mössbauer parameters", "of": {"nucleus": "99Ru"}, "method": {"name": "r²SCAN", "program": "dft", "known_error": "In our tests its isomer shifts missed 11 measured ones by 0.06 mm/s on average, of a range of 1.9."}, "notes": ["The parameters are for atoms at rest. Velocities are for the γ ray of 89.4 keV. The coupling is eQVzz, for the excited level's tabulated quadrupole moment Q of +231 mb (Stone, IAEA, INDC(NDS)-0833, 2021). A site's number counts its element's sites in the structure's order.", "The isomer shift is against Ru metal, from the density at the nucleus by a straight line that is fitted to the measured shifts of 11 sites. Four of those are complex ions, which we calculated in salts of our own choice. We haven't compared this nucleus's calculated couplings with measured ones."], "values": {"sites": {"Ru1": {"isomer_shift_mm_per_s": -0.06, "quadrupole_coupling_mm_per_s": 0.09, "Vzz_1e21_V_per_m2": 1.11, "asymmetry": 0.13, "Vzz_axis": "along b"}, "Ru2": {"isomer_shift_mm_per_s": -0.06, "quadrupole_coupling_mm_per_s": -0.04, "Vzz_1e21_V_per_m2": -0.57, "asymmetry": 0.04, "Vzz_axis": "along its bonds to Sc and Zr"}}, "mean_isomer_shift_mm_per_s": -0.06}, "structure": {"cell": {"a": 4.597, "b": 13.787, "c": 6.497}, "sites": [["Sc", "2a", 0, 0, 0], ["Zr", "2d", 0, 0, 0.5], ["Zr", "4i", 0, 0.3353, 0], ["Zr", "4j", 0, 0.3337, 0.5], ["Ru", "4l", 0, 0.5, 0.2519], ["Ru", "8n", 0, 0.1675, 0.2503]], "relaxed_in": "r²SCAN", "starting_structure": "a calculated one from the Alexandria database"}, "ground_state": {"method": "r²SCAN", "program": "dft", "energy_above_hull_meV_per_atom": 0, "magnetic_order": "none"}, "notes_on_the_results": {"notes": ["At Ru1, a coarser mesh of k-points changes the quadrupole coupling by 0.02 mm/s.", "At Ru2, a coarser mesh of k-points changes the quadrupole coupling by 0.01 mm/s.", "By Löwdin's projections, Ru1's d orbitals hold 7.47 electrons, and dxy + dx²−y² − (dxz + dyz)/2 − dz² is +0.03, with z along the axis of Vzz; Ru2's d orbitals hold 7.45 electrons, and dxy + dx²−y² − (dxz + dyz)/2 − dz² is −0.03, with z along the axis of Vzz. These counts move charge from anions to cations, so they compare only between sites with like neighbours, and to about 0.03 electron. A positive imbalance makes Vzz more positive, but uneven p orbitals, which aren't counted, often outweigh it."]}, "run_times": {"this_property": ["r²SCAN single point with electric field gradients (12 atoms, 900 k-points): 18 s on 16 vCPUs (AMD EPYC).", "r²SCAN single point with electric field gradients (12 atoms, 432 k-points): 40 s on 4 vCPUs (AMD EPYC).", "r²SCAN single point (12 atoms, 432 k-points): 44 s on 4 vCPUs (AMD EPYC).", "Together these used 10 vCPU-minutes."]}}